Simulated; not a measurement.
{"formula": "Ag5VS4Br2", "space_group": "Amm2", "property": "electric field gradients and quadrupole couplings", "method": {"name": "r²SCAN", "program": "dft", "known_error": "In our tests on 74 crystals, 83 quadrupole couplings of various elements lay typically 10% from the measured ones, and within 25% four times in five, though small ones can be far off."}, "notes": ["The gradients are for atoms at rest. Vzz is the tensor's principal value of largest size. A coupling is the size of eQVzz/h, for the isotope's tabulated quadrupole moment Q (Stone, IAEA, INDC(NDS)-0833, 2021). A site's number counts its element's sites in the structure's order.", "The remaining notes are on the crystal's structure and ground state.", "r²SCAN puts Cu's and Ag's filled d levels too high, so such a compound's gap is typically 0.6 to 1.1 eV too narrow, and can close."], "caution": "Some of these results are doubtful; see the notes after them.", "structure": {"cell": {"a": 7.491, "b": 11.426, "c": 6.351}, "sites": [["Ag", "2a", 0, 0, 0], ["Ag", "8f", 0.2985, 0.1797, 0.4665], ["V", "2b", 0.5, 0, 0.0386], ["S", "4c", 0.2649, 0, 0.2402], ["S", "4e", 0.5, 0.1532, 0.8345], ["Br", "4d", 0, 0.1758, 0.7115]], "relaxed_in": "r²SCAN", "starting_structure": "a calculated one, made by putting other elements into a structure from the Materials Project or the Crystallography Open Database and relaxing it with the learned potential PET-OMat"}, "values": {"sites": {"Ag1": {"Vzz_1e21_V_per_m2": 1.5, "asymmetry": 0.89}, "Ag2": {"Vzz_1e21_V_per_m2": 5.57, "asymmetry": 0.43}, "V": {"Vzz_1e21_V_per_m2": -0.45, "asymmetry": 0.89, "isotope": "51V", "quadrupole_coupling_size_MHz": 0.568, "highest_NQR_line_MHz": 0.111}, "S1": {"Vzz_1e21_V_per_m2": -1.87, "asymmetry": 0.28, "isotope": "33S", "quadrupole_coupling_size_MHz": 3.14, "highest_NQR_line_MHz": 1.59}, "S2": {"Vzz_1e21_V_per_m2": -2.43, "asymmetry": 0.92, "isotope": "33S", "quadrupole_coupling_size_MHz": 4.08, "highest_NQR_line_MHz": 2.31}, "Br": {"Vzz_1e21_V_per_m2": -13.5, "asymmetry": 0.59, "Vzz_axis": "at 73° to its shortest bond (to Ag)", "isotope": "79Br", "quadrupole_coupling_size_MHz": 101, "highest_NQR_line_MHz": 53.4}}}, "ground_state": {"method": "r²SCAN", "program": "dft", "energy_above_hull_meV_per_atom": 17, "magnetic_order": "none"}, "notes_on_the_results": {"notes": ["By Löwdin's projections, Br's p orbital along the axis of Vzz holds 1.91 electrons, and the two across it 1.82 each on average. These counts move charge from anions to cations, so they compare only between sites with like neighbours, and to about 0.03 electron. In our tests an imbalance of under 0.2 electron followed the gradient poorly.", "Where the asymmetry is near 1, Vzz's sign and axis say little."]}, "run_times": {"this_property": ["r²SCAN single point with electric field gradients (12 atoms, 144 k-points): 22 s on 4 vCPUs (AMD EPYC).", "r²SCAN single point (12 atoms, 144 k-points): 34 s on 4 vCPUs (AMD EPYC).", "Together these used 3.7 vCPU-minutes."]}}